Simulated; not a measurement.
{"formula": "SrCaF4", "space_group": "P4/mmm", "property": "electric field gradients and quadrupole couplings", "method": {"name": "r²SCAN", "program": "dft", "known_error": "In our tests on 74 crystals, 83 quadrupole couplings of various elements lay typically 10% from the measured ones, and within 25% four times in five, though small ones can be far off."}, "notes": ["The gradients are for atoms at rest. Vzz is the tensor's principal value of largest size. A coupling is the size of eQVzz/h, for the isotope's tabulated quadrupole moment Q (Stone, IAEA, INDC(NDS)-0833, 2021).", "The remaining notes are on the crystal's structure and ground state.", "The gap of a halide in r²SCAN is typically 25 to 35% too narrow, by our tests."], "caution": "Some of these results are doubtful; see the notes after them.", "structure": {"cell": {"a": 3.964, "c": 5.647}, "sites": [["Sr", "1a", 0, 0, 0], ["Ca", "1d", 0.5, 0.5, 0.5], ["F", "4i", 0, 0.5, 0.2626]], "relaxed_in": "r²SCAN", "starting_structure": "a calculated one from the Open Quantum Materials Database"}, "values": {"sites": {"Sr": {"Vzz_1e21_V_per_m2": -2.55, "asymmetry": 0.0, "isotope": "87Sr", "quadrupole_coupling_size_MHz": 18.8, "highest_NQR_line_MHz": 3.14}, "Ca": {"Vzz_1e21_V_per_m2": 0.73, "asymmetry": 0.0, "Vzz_axis": "along c", "isotope": "43Ca", "quadrupole_coupling_size_MHz": 0.719, "highest_NQR_line_MHz": 0.154}, "F": {"Vzz_1e21_V_per_m2": 1.1, "asymmetry": 0.99}}}, "ground_state": {"method": "r²SCAN", "program": "dft", "energy_above_hull_meV_per_atom": 16, "magnetic_order": "none"}, "notes_on_the_results": {"notes": ["Where the asymmetry is near 1, Vzz's sign and axis say little."]}, "run_times": {"this_property": ["r²SCAN single point with electric field gradients (6 atoms, 490 k-points): 5 s on 4 vCPUs (AMD EPYC)."]}}